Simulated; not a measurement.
{"formula": "Y6C2Se3S", "space_group": "C2/m", "property": "optical response and colour of a metal", "method": {"name": "r²SCAN", "program": "dft", "known_error": "In our tests on 21 metals, its reflectance near 633 nm missed the measured one by 4 percentage points in the median, but by 19 to 28 in copper, TiN and AuAl₂, and in an earlier test by 38 in VN."}, "notes": ["The spectrum is that of independent particles, without local fields or spin–orbit coupling. The free electrons' damping isn't calculated, but taken as 0.1 eV. The transitions between bands are smeared by 0.1 eV, and their lifetimes, which would smooth peaks and dips, are left out.", "A reflectance is a flat surface's at normal incidence, and the colour is that of its mirror reflection in daylight. They and ε are means over polarisations. The film is free-standing and has that mean ε, and the sunlight is AM1.5G. The sphere is far smaller than the wavelength, and a value for a range is a mean over photon energy. The dip is the lowest clear local minimum from 390 to 750 nm, and its place is only rough.", "The lowest plasmon is taken as the first energy at which ε₁ rises through zero with an ε₂ under 2, or under 5 if that zero is sharp. The strongest peak of energy loss can lie far higher. Over 8 eV ε₁ often grazes zero, so the plasmon can be many eV wide, and another zero could have counted. Its energy hasn't been tested against measurement."], "structure": {"cell": {"a": 17.145, "b": 3.824, "c": 7.964, "beta": 105.11}, "sites": [["Y", "4i", 0.1696, 0, 0.6243], ["Y", "4i", 0.1776, 0, 0.0579], ["Y", "4i", 0.4803, 0, 0.2461], ["C", "4i", 0.332, 0, 0.1669], ["Se", "2a", 0, 0, 0], ["Se", "4i", 0.339, 0, 0.6663], ["S", "2c", 0, 0, 0.5]], "relaxed_in": "r²SCAN", "starting_structure": "a calculated one from the Alexandria database"}, "values": {"unscreened_plasma_energy_of_free_electrons_eV": 3.26, "least_unscreened_plasma_energy_over_polarisations_eV": 2.85, "polarisation_of_plasmon_and_onset": "in the direction in which the crystal conducts best", "lowest_plasmon_eV": 16.89, "interband_onset_eV": null, "reflectance_percent": {"450 nm": 25, "550 nm": 26, "633 nm": 25, "650 nm": 24}, "permittivity_at_633_nm": {"ε1": 6.5, "ε2": 4.4}, "dip_in_reflectance": {"wavelength_nm": 400, "reflectance_percent": 22}, "interband_ε2": {"0.5 eV": 18, "0.75 eV": 9.2, "1 eV": 5.0, "1.25 eV": 2.8, "1.5 eV": 2.1, "2 eV": 4.6, "3 eV": 4.4, "5 eV": 7.5}, "colour_CIELAB": {"L*": 58, "a*": -2, "b*": 1, "C*": 2}, "sunlight_absorbed_by_an_opaque_piece_percent": 66, "daylight_through_a_10_nm_film_percent": 57, "width_of_hyperbolic_range_eV": 0.03, "absorption_of_a_small_sphere_in_water_um2_per_um3": {"400 to 700 nm": 12, "700 to 1350 nm": 15}, "mean_interband_ε2_from_800_to_2500_nm": 6.7}, "ground_state": {"method": "r²SCAN", "program": "dft", "energy_above_hull_meV_per_atom": 0, "magnetic_order": "none"}, "notes_on_the_results": {"notes": ["The free electrons' plasma energy is 3.26 eV (3.6 along b, 3.3 at 49° from a and 2.9 at 34° from c). The plasmon is given for light polarised in the direction in which the crystal conducts best. That polarisation's ε₁ first rises through zero at 1.45 eV, but with an ε₂ of 2.5 that is too damped to count as a plasmon. With such a loss a zero counts only if its width is under a fifth of its energy, and this one's width is 0.30 eV, which depends on the assumed damping. The lowest zero that is sharp, or has little loss, is the plasmon at 16.89 eV.", "Up to 8 eV, the mean ε₂ of the transitions between bands has local peaks of 5.4 at 2.6 eV and 8.5 at 5.6 eV. For light polarised in the direction in which the crystal conducts best, the ε₂ of the transitions between bands is already over 1 at 0.3 eV, the lowest energy that is looked at, so no onset is given. A clear window, in which it stays under 1 just above the plasmon, is looked for only where the plasmon lies under 5 eV.", "At 633 nm, depending on the polarisation, the reflectance runs from 23 to 27%, a contrast of 4 points.", "Between 0.5 and 5 eV, a small sphere of it in water absorbs with its most prominent peak at 1.28 eV, where its cross-section for each volume is 24 μm² per μm³ and ε is −3.1 + 3.2i for the polarisation that absorbs most. The sphere's plasmon needs ε₁ near −3.5 and a small ε₂.", "From 6.81 eV to 7.32 eV, ε₁ is negative for one polarisation and positive for another, and that is the widest of several such stretches. But to count as hyperbolic it has to be larger in size than ε₂ in both, and no such range is 0.05 eV wide. Within that stretch it comes nearest at 7.08 eV, where ε is −0.99 + 7.1i at 34° from a and 1.0 + 7.3i along b."]}, "run_times": {"this_property": ["r²SCAN single point with independent-particle optics (12 atoms, 288 k-points, 102 empty bands, k·p interpolation between the k-points): 36 min on 16 vCPUs (AMD EPYC)."]}}